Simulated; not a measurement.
{"formula": "SrLaAl3O7", "space_group": "Cmm2", "property": "second-order optical susceptibility", "method": {"name": "r²SCAN perturbation theory to third order, for the electrons at low frequency with the ions held", "program": "The DFT code, with our own scripts for the figures over directions", "known_error": "In our tests on 17 crystals with gaps over 1.5 eV in r²SCAN, a main entry was typically 15% from the one measured with infrared light and at worst 3 times it, in NaNO₂, and small entries were far rougher."}, "notes": ["The response has local fields but no excitons, and keeps r²SCAN's own gap, which is about 5.2 eV on its k-mesh, though a mesh can miss the band edges.", "d is half of χ⁽²⁾, in Voigt's notation with x, y and z along a, b and c. Symmetry, and Kleinman's at low frequency, gives the entries that aren't listed, and all change sign in the inverted crystal.", "A powder's d is Kurtz and Perry's root mean square over orientations, which ignores phase matching. The largest d is a size, without its sign.", "Miller's ratio is the powder's d over the cube of the mean linear susceptibility.", "The remaining notes are on the crystal's structure and ground state.", "The gap in r²SCAN is typically 20 to 30% too narrow, by our tests."], "structure": {"cell": {"a": 11.126, "b": 11.202, "c": 5.23}, "sites": [["Sr", "4d", 0.161, 0, 0], ["La", "4e", 0, 0.3363, 0.0176], ["Al", "4c", 0.25, 0.25, 0.5092], ["Al", "4d", 0.357, 0, 0.547], ["Al", "4e", 0, 0.1431, 0.4715], ["O", "2a", 0, 0, 0.3463], ["O", "2b", 0, 0.5, 0.6904], ["O", "4d", 0.3664, 0, 0.215], ["O", "4e", 0, 0.1496, 0.8021], ["O", "8f", 0.1238, 0.2134, 0.3189], ["O", "8f", 0.2082, 0.3742, 0.6951]], "relaxed_in": "r²SCAN", "starting_structure": "a calculated one from the Materials Project"}, "values": {"powder_d_pm_per_V": 0.14, "largest_d_with_pump_and_harmonic_polarised_alike_pm_per_V": 0.19, "light_polarised_for_that_d": "at θ = 51° from z and φ = 90° from x", "d_pm_per_V": {"d31": 0.17, "d32": -0.15, "d33": -0.07}, "refractive_indices_for_light_polarised": {"along a": 1.743, "along b": 1.781, "along c": 1.761}, "miller_ratio_pm_per_V": 0.015}, "ground_state": {"method": "r²SCAN", "program": "dft", "energy_above_hull_meV_per_atom": 2, "magnetic_order": "none"}, "run_times": {"this_property": ["r²SCAN DFPT Raman tensors and χ⁽²⁾ with their ground state (24 atoms, 12 k-points, 36-point k-mesh for the density and further k-points of its own for the field's response): 53 s on 16 vCPUs (AMD EPYC)."]}}